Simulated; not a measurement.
{"conductor": "Rh (fcc)", "boundary": "Σ5 (001) twist boundary", "disorientation_deg": 36.9, "guest": "Ag", "series": ["The resistance that guests add to the Σ5 (001) twist boundary of Rh (fcc)", "The resistance that Ag adds to conductors' grain boundaries"], "method": "Landauer transmission at zero bias between two semi-infinite perfect crystals, from plane-wave PAW DFT in our DFT code, in r²SCAN, PBEsol and LAK (the meta-GGA of Lebeda, Aschebrock and Kümmel), all on one structure. The junction's potential comes from a slab of 140 atoms, with about 15 Å or more of each crystal, k-points that span 38 Å or more, a Gaussian smearing of 0.1 eV and no search for lower electronic states. Each crystal's potential comes from a bulk run of its own. The plane waves fade out smoothly around 450 eV in r²SCAN, 360 eV in PBEsol and 570 eV in LAK. The conductance per area, G, is averaged over the electrons' energies at 300 K, with the atoms at rest, and is summed over 634 inequivalent k-points in r²SCAN, which the program refined. With G₁ and G₂ the perfect crystals' ballistic conductances, the specific resistance is 1/G − (1/G₁ + 1/G₂)/2, a formula that takes the arriving electrons' directions to be randomised. 1 fΩ m² is 10⁻¹⁵ Ω m². Those sizes and methods are of the cell with 2.77 guests per nm². The clean boundary has the same cutoffs, in its own repeat.", "structure_found_by": "The clean boundary is flat, ordered and at 0 K. 1,241 trials on interatomic potentials, ranked by the learned potential PET-MAD, proposed its forms. r²SCAN relaxed the best in a periodic bicrystal, whose boundaries are about 15 Å apart, and this is the lowest that ended soundly, or the simplest that ties with it. It was then set between two perfect crystals at r²SCAN's lattice, which were held at the offset of that bicrystal's grains, and r²SCAN relaxed the 23 Å between them again, in a slab with about 7 Å or more of each. At 1.38 guests per nm², a learned potential proposed the guest's sites, r²SCAN relaxed 7 of them, and the lowest sound one was taken. Each denser cell starts from that site in a smaller repeat, with no new search, so it needn't be the lowest form at its coverage, and whether it would form wasn't calculated. Every cell was relaxed as a bicrystal with guests at one of its two boundaries, whose grains could part and slide, and then between perfect crystals as the clean one was. The guests are an ordered array, and not a random one. The dilute guest had no moment over 0.1 μB, so no cell has spin.", "tests": "On 15 ordered grain boundaries in 11 conductors, 25 Å of each crystal in the slab changed the resistance by at most 0.5%. Relaxing a region about 10 Å thicker around each of those boundaries changed its resistance by at most 2%. As a second code, SIESTA with TBtrans repeated 200 of our smaller ordered boundaries in PBEsol, on the same structures and by the same formula. Of those, 95 had a guest, and 183 were drawn at random. It gave no result on 2 more. Our DFT code's whole resistance differed from SIESTA's by a median 1.3%, and by at most 20%. In seven null tests, in which the guest was the host's own atom in a shaken supercell, the resistance came within 1.5% of the clean boundary's, and our margin for a real change is twice that. Without the refined run, what the guests add in the main method moved by a median 0.2% of the clean boundary's resistance, and by at most 3%, in 51 cells of 19 cases. A null test at copper's coherent twin was then 3.6% off, so without that run the margin is 7% at a boundary that reflects under a tenth.", "lab_check": "We found no usable measurement of what a known amount of an impurity adds to a boundary's resistance. On elemental metals' clean boundaries this method missed its lab check, as in earlier studies, since real polycrystals resisted up to several times as much.", "the_dilute_site": {"about": "In r²SCAN, PBEsol and RPBE, on r²SCAN's structures, scaled to each method's lattice, at a fixed length and at 0 K. A negative energy favours the boundary over the guest's lowest site in the bulk. In 20 tests, twice the area moved such an energy by about 0.04 eV on average (3 to 6% of the mean size), and by 0.2 eV at most. The lab check above isn't of these energies.", "sort": "in place of Rh", "distance_from_the_boundary's_plane_A": 0.87, "segregation_energy_eV": {"r²SCAN": -0.71, "PBEsol": -0.69, "RPBE": -0.67}}, "by_coverage": [{"guests_per_nm2": 1.38, "guests'_spacing_along_their_rows_and_between_those_A": [8.5, 8.5], "doubts": ["Some of these results are doubtful; see the notes after them."], "results": {"r²SCAN": {"specific_resistance_fOhm_m2": 0.439, "conductance_per_fOhm_m2": 1.164, "perfect_crystal's_ballistic_conductance_per_fOhm_m2": 2.38, "percent_of_channels_reflected": 51.1, "percent_that_must_reflect_for_want_of_a_channel_at_the_same_wavevector_of_this_cell": 3.0, "program's_estimate_of_the_k_sum's_error_in_the_conductance_percent": 0.9}, "PBEsol": {"specific_resistance_fOhm_m2": 0.459, "conductance_per_fOhm_m2": 1.134, "perfect_crystal's_ballistic_conductance_per_fOhm_m2": 2.37, "percent_of_channels_reflected": 52.1, "percent_that_must_reflect_for_want_of_a_channel_at_the_same_wavevector_of_this_cell": 3.0, "program's_estimate_of_the_k_sum's_error_in_the_conductance_percent": 1.0}, "LAK": {"specific_resistance_fOhm_m2": 0.418, "conductance_per_fOhm_m2": 1.199, "perfect_crystal's_ballistic_conductance_per_fOhm_m2": 2.4, "percent_of_channels_reflected": 50.1, "percent_that_must_reflect_for_want_of_a_channel_at_the_same_wavevector_of_this_cell": 3.0, "program's_estimate_of_the_k_sum's_error_in_the_conductance_percent": 1.0}}, "clean_boundary's_specific_resistance_fOhm_m2": {"r²SCAN": 0.398, "PBEsol": 0.421, "LAK": 0.375}, "added_resistance_fOhm_m2": {"r²SCAN": 0.041, "PBEsol": 0.038, "LAK": 0.043}, "added_as_percent_of_the_clean": {"r²SCAN": 10, "PBEsol": 9, "LAK": 11}, "agreement": "All 3 methods with a value have it raise the resistance, by 9% to 11%.", "in_r²SCAN": {"guest's_neighbours_within_1.25_times_its_shortest_bonds_A": {"Rh": [2.78, 2.78, 2.78, 2.78, 2.8, 2.8, 2.8, 2.8, 2.85, 2.85, 2.85, 2.85]}, "widening_over_the_clean_boundary_A": 0.02, "grains'_slide_from_the_start_A": 0.01, "largest_change_in_a_distance_under_3.5_A_from_the_start_A": 0.01, "guest's_Bader_charge_e": 0.07}, "notes_on_the_results": {"doubts": ["In r²SCAN and PBEsol and LAK this cell or the clean one lacks the second, refined self-consistent run, so their difference is less sure."]}}, {"guests_per_nm2": 2.77, "guests'_spacing_along_their_rows_and_between_those_A": [6.0, 6.0], "doubts": ["Some of these results are doubtful; see the notes after them."], "results": {"r²SCAN": {"specific_resistance_fOhm_m2": 0.491, "conductance_per_fOhm_m2": 1.098, "perfect_crystal's_ballistic_conductance_per_fOhm_m2": 2.38, "percent_of_channels_reflected": 53.9, "percent_that_must_reflect_for_want_of_a_channel_at_the_same_wavevector_of_this_cell": 5.0, "program's_estimate_of_the_k_sum's_error_in_the_conductance_percent": 0.8}, "PBEsol": {"specific_resistance_fOhm_m2": 0.509, "conductance_per_fOhm_m2": 1.073, "perfect_crystal's_ballistic_conductance_per_fOhm_m2": 2.36, "percent_of_channels_reflected": 54.6, "percent_that_must_reflect_for_want_of_a_channel_at_the_same_wavevector_of_this_cell": 5.0, "program's_estimate_of_the_k_sum's_error_in_the_conductance_percent": 0.8}, "LAK": {"specific_resistance_fOhm_m2": 0.473, "conductance_per_fOhm_m2": 1.124, "perfect_crystal's_ballistic_conductance_per_fOhm_m2": 2.4, "percent_of_channels_reflected": 53.1, "percent_that_must_reflect_for_want_of_a_channel_at_the_same_wavevector_of_this_cell": 4.0, "program's_estimate_of_the_k_sum's_error_in_the_conductance_percent": 0.8}}, "clean_boundary's_specific_resistance_fOhm_m2": {"r²SCAN": 0.398, "PBEsol": 0.421, "LAK": 0.375}, "added_resistance_fOhm_m2": {"r²SCAN": 0.092, "PBEsol": 0.087, "LAK": 0.097}, "added_as_percent_of_the_clean": {"r²SCAN": 23, "PBEsol": 21, "LAK": 26}, "agreement": "All 3 methods with a value have it raise the resistance, by 21% to 26%.", "in_r²SCAN": {"guest's_neighbours_within_1.25_times_its_shortest_bonds_A": {"Rh": [2.78, 2.78, 2.78, 2.78, 2.8, 2.8, 2.8, 2.8, 2.85, 2.85, 2.85, 2.85]}, "widening_over_the_clean_boundary_A": 0.05, "grains'_slide_from_the_start_A": 0.02, "largest_change_in_a_distance_under_3.5_A_from_the_start_A": 0.04, "guest's_Bader_charge_e": 0.08}, "notes_on_the_results": {"doubts": ["In r²SCAN and PBEsol and LAK this cell or the clean one lacks the second, refined self-consistent run, so their difference is less sure."]}}], "the_boundary": {"about": "In r²SCAN, for the clean boundary in the periodic bicrystal. A bond joins atoms within 3.24 Å. An atom is disturbed if its neighbours lie, as a root mean square, over a tenth of the shortest bond from their places in either grain.", "lattice_constants_A": [3.801, 3.801, 3.801], "energy_J_m2": 1.203, "excess_volume_A3_per_A2": 0.25, "repeat's_area_A2": 36.1, "the_boundary's_plane_is": "no mirror or glide plane", "disturbed_atoms_per_nm2": 27.7, "net_bonds_missing_per_nm2": 22.2, "shortest_distances_A": {"bicrystal": {"Rh–Rh": 2.46}, "bulk": {"Rh–Rh": 2.69}}}, "structure_at_2.77_guests_per_nm2": {"guest's_place_among_the_atoms_between_counted_from_0": 30, "repeat_in_the_plane_A": [[6.0093, 0.0, 0.0], [0.0, 6.0093, 0.0]], "lower_crystal": {"fills_the_heights_below_A": 2.978, "vectors_A": [[-1.2019, 2.4037, 0.0], [-2.4037, -1.2019, 0.0], [1.8028, -0.6009, 1.9003]], "atoms_A": [["Rh", 4.809, 2.408, 7.729]]}, "atoms_between_A": [["Rh", 1.205, 3.61, 3.927], ["Rh", 4.809, 2.408, 3.925], ["Rh", 2.404, 1.206, 3.927], ["Rh", 0.002, 0.003, 3.927], ["Rh", 3.607, 4.813, 3.927], ["Rh", 3.006, 3.009, 5.821], ["Rh", 0.604, 1.808, 5.821], ["Rh", 4.209, 0.605, 5.821], ["Rh", 1.805, 5.413, 5.823], ["Rh", 5.41, 4.212, 5.821], ["Rh", 4.81, 2.408, 7.72], ["Rh", 3.608, 4.807, 7.725], ["Rh", 0.003, 0.01, 7.725], ["Rh", 2.411, 1.206, 7.725], ["Rh", 1.199, 3.61, 7.725], ["Rh", 4.206, 0.601, 9.628], ["Rh", 1.805, 5.413, 9.623], ["Rh", 0.608, 1.804, 9.628], ["Rh", 5.414, 4.215, 9.628], ["Rh", 3.003, 3.012, 9.628], ["Rh", 4.81, 2.409, 11.523], ["Rh", 0.014, 0.004, 11.537], ["Rh", 2.405, 1.196, 11.537], ["Rh", 3.597, 4.813, 11.537], ["Rh", 1.206, 3.621, 11.537], ["Rh", 0.613, 1.81, 13.35], ["Rh", 5.408, 4.22, 13.35], ["Rh", 2.999, 3.006, 13.35], ["Rh", 4.212, 0.597, 13.35], ["Rh", 1.806, 5.413, 13.616], ["Ag", 4.811, 2.408, 15.406], ["Rh", 1.284, 1.19, 15.671], ["Rh", 0.019, 4.891, 15.672], ["Rh", 3.593, 5.935, 15.671], ["Rh", 2.328, 3.626, 15.671], ["Rh", 5.417, 0.606, 17.532], ["Rh", 4.205, 4.211, 17.532], ["Rh", 0.604, 3.014, 17.532], ["Rh", 3.008, 1.803, 17.532], ["Rh", 1.806, 5.413, 17.547], ["Rh", 2.415, 3.604, 19.433], ["Rh", -0.003, 4.804, 19.433], ["Rh", 3.615, 0.013, 19.433], ["Rh", 4.811, 2.409, 19.433], ["Rh", 1.197, 1.213, 19.433], ["Rh", 4.201, 4.211, 21.333], ["Rh", 3.008, 1.799, 21.333], ["Rh", 0.604, 3.019, 21.333], ["Rh", 1.806, 5.413, 21.339], ["Rh", 5.421, 0.606, 21.333], ["Rh", 1.206, 1.208, 23.239], ["Rh", 0.002, 4.814, 23.239], ["Rh", 4.811, 2.409, 23.234], ["Rh", 3.61, 0.005, 23.239], ["Rh", 2.406, 3.61, 23.239], ["Rh", 3.008, 1.811, 25.133], ["Rh", 1.806, 5.414, 25.139], ["Rh", 0.604, 3.008, 25.133], ["Rh", 5.409, 0.607, 25.133], ["Rh", 4.212, 4.212, 25.133]], "upper_crystal": {"fills_the_heights_above_A": 26.083, "vectors_A": [[-2.4037, 1.2019, 0.0], [-1.2019, -2.4037, 0.0], [1.8028, 0.6009, 1.9003]], "atoms_A": [["Rh", -0.598, 6.616, 21.332]]}}, "run_times": ["r²SCAN relaxation between two leads, in our DFT code (100 atoms): 15 s on one H200.", "r²SCAN relaxation of a bicrystal and its third vector, in our DFT code, 2 runs (150 atoms): 110 to 287 s each on 32 vCPUs (Intel Xeon).", "r²SCAN relaxation between two leads, in our DFT code, 2 runs (100 to 200 atoms): 284 to 503 s each on 32 vCPUs (AMD EPYC, Intel Xeon).", "r²SCAN transmission in our DFT code, in which at least one calculation stopped for want of memory (280 atoms): 788 s on 32 vCPUs (AMD EPYC).", "r²SCAN transmission in our DFT code (280 atoms): 367 s on one H100.", "PBEsol transmission in our DFT code, 2 runs (140 to 280 atoms): 1,494 to 5,233 s each on 32 vCPUs (AMD EPYC).", "LAK transmission in our DFT code, in which at least one calculation stopped for want of memory: 464 s on 32 vCPUs (AMD EPYC).", "LAK transmission in our DFT code (280 atoms): 323 s on one H100.", "r²SCAN transmission in our DFT code, 2 runs (140 atoms): 1,440 to 1,880 s each on 32 vCPUs (AMD EPYC, Intel Xeon).", "PBEsol transmission in our DFT code (140 atoms): 151 s on one H100.", "LAK transmission in our DFT code, 2 runs (140 atoms): 1,327 to 3,527 s each on 32 vCPUs (AMD EPYC, Intel Xeon).", "r²SCAN relaxation of a bicrystal and its third vector, in our DFT code, 2 runs (75 atoms): 55 to 282 s each on 16 vCPUs (AMD EPYC, Intel Xeon)."]}